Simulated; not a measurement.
{"formula": "K3GdF6", "space_group": "P2_1/c", "property": "band gap and magnetic moments under pressure", "method": {"name": "r²SCAN, from cells of slightly less and more volume with the shape and atoms relaxed, at 0 K", "program": "dft", "known_error": "In our tests of r²SCAN on nine mostly stiff crystals without moments, the gap's dE/d ln V was on average 1.0 eV from the measured one and its dE/dP 7 meV per GPa, though a soft crystal's error per GPa can be many times that, and those tests say nothing of a magnet's slopes."}, "notes": ["The remaining notes are on the crystal's structure and ground state.", "The gap of a halide in r²SCAN is typically 25 to 35% too narrow, by our tests.", "r²SCAN can choose the wrong magnetic order, or give one to a crystal that really has none."], "caution": "Some of these results are doubtful; see the notes after them.", "structure": {"cell": {"a": 6.335, "b": 6.612, "c": 10.871, "beta": 124.03}, "sites": [["K", "2a", 0, 0, 0], ["K", "4e", 0.2208, 0.0566, 0.7422], ["Gd", "2d", 0.5, 0, 0.5], ["F", "4e", 0.1645, 0.1798, 0.4474], ["F", "4e", 0.2467, 0.7296, 0.4203], ["F", "4e", 0.3984, 0.0671, 0.2728]], "relaxed_in": "r²SCAN", "starting_structure": "a calculated one from the Materials Project"}, "values": {"gap_slope_with_pressure_meV_per_GPa": 3.3, "gap_slope_with_log_volume_eV": -0.11, "least_direct_gap_slope_with_log_volume_eV": -2.77, "log_moment_slope_with_log_volume": 0.0, "hydrostatic_bulk_modulus_GPa": 32.6}, "ground_state": {"method": "r²SCAN", "program": "dft", "energy_above_hull_meV_per_atom": 33, "band_gap_eV": 6.32, "magnetic_order": "ferromagnetic", "kind_of_order_is_decided_in_this_method": false}, "notes_on_the_results": {"notes": ["With 2% less and more volume (steps of 0.02 in ln V), and the shape and atoms relaxed, in the same magnetic order, the pressure changes by +0.68 and −0.62 GPa, which is a bulk modulus of 32.6 GPa. Each 1% of volume changes a by 0.32%, b by 0.20% and c by 0.53%, and the angles too.", "The r²SCAN gap changes by +2 meV when squeezed and by −2 meV when stretched, so dE/d ln V is −0.11 eV and dE/dP is 3.3 meV per GPa.", "The least direct gap changes by +56 meV when squeezed and by −55 meV when stretched, so its dE/d ln V is −2.77 eV and its dE/dP is 84.9 meV per GPa.", "The integral of the spin density's size, which is 0.70 μB per atom, changes by −0.01% when squeezed and by +0.01% when stretched, so d ln m/d ln V is 0.00. The net moment doesn't change.", "A slope of under 1 eV in the volume is within the method's error, so even its sign is unsure.", "The remaining notes are on the crystal's structure and ground state.", "The magnetic order is undecided, since the lowest states are too close to rank with confidence."]}, "run_times": {"this_property": ["r²SCAN relaxation in a fixed cell, 9 runs (20 atoms, 96 k-points, spin-polarised): from 29 s (2 steps) to 43 s (4 steps) on 16 vCPUs (AMD EPYC), summing to 5.5 min.", "r²SCAN single point with band energies, 3 runs (20 atoms, 96 k-points, bands at 51 k-points, spin-polarised): 22 to 31 s each on 16 vCPUs (AMD EPYC), summing to 81 s.", "Together these used 1.8 vCPU-hours."]}}